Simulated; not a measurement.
{"formula": "CsK2Np3S8", "space_group": "Pc", "property": "electric field gradients and quadrupole couplings", "method": {"name": "r²SCAN+rVV10", "program": "dft", "known_error": "In our tests on 74 crystals, none a known magnet or with a U, 83 quadrupole couplings lay typically 10% from the measured ones, but small ones can be far off, and in four salts with nearly degenerate d orbitals Fe's Mössbauer splittings were mostly 1.6 to 3 times too large."}, "notes": ["The gradients are for atoms at rest. Vzz is the tensor's principal value of largest size. A coupling is the size of eQVzz/h, for the isotope's tabulated quadrupole moment Q (Stone, IAEA, INDC(NDS)-0833, 2021). A site's number counts its element's sites in the structure's order.", "Spin–orbit coupling is left out, which can move the gradients at and beside Np. In our tests it moved some heavy elements' by next to nothing, and Bi's in Bi₂Se₃ by over half.", "The remaining notes are on the crystal's structure and ground state.", "A partly filled 5f shell has several states in r²SCAN, and a calculation can end in one that is up to 0.1 eV per atom above the lowest, with another gap and another ranking of the magnetic orders. An order of the 5f electrons can distort a crystal far more here than it really does: in our tests it strained a cubic one by 3.5%.", "The ground state's moments on neptunium are the spins alone, without the orbital moments that spin–orbit coupling brings. The real moments on neptunium, and their order, may be quite different, or they may vanish.", "r²SCAN puts the filled 5f levels of neptunium too high and the empty ones too low, so the real gap may be much wider than r²SCAN's.", "r²SCAN+rVV10 can choose the wrong magnetic order, or give one to a crystal that really has none."], "caution": "Some of these results are doubtful; see the notes after them.", "structure": {"cell": {"a": 8.743, "b": 8.128, "c": 14.259, "beta": 118.13}, "sites": [["Cs", "2a", 0, 0.2488, 0], ["K", "2a", 0.0829, 0.2491, 0.3782], ["K", "2a", 0.1894, 0.2482, 0.7564], ["Np", "2a", 0.582, 0.2512, 0.3791], ["Np", "2a", 0.5832, 0.4995, 0.1277], ["Np", "2a", 0.584, 0.001, 0.6284], ["S", "2a", 0.3928, 0.243, 0.6327], ["S", "2a", 0.4002, 0.482, 0.4167], ["S", "2a", 0.4051, 0.0168, 0.4214], ["S", "2a", 0.4082, 0.2465, 0.1623], ["S", "2a", 0.7556, 0.0226, 0.333], ["S", "2a", 0.759, 0.4753, 0.3365], ["S", "2a", 0.7712, 0.2414, 0.1246], ["S", "2a", 0.7728, 0.2481, 0.6]], "relaxed_in": "r²SCAN+rVV10", "starting_structure": "a calculated one from the Alexandria database"}, "values": {"sites": {"Cs": {"Vzz_1e21_V_per_m2": -11.8, "asymmetry": 0.11, "isotope": "133Cs", "quadrupole_coupling_size_MHz": 0.979, "highest_NQR_line_MHz": 0.209}, "K1": {"Vzz_1e21_V_per_m2": -2.67, "asymmetry": 0.36, "isotope": "39K", "quadrupole_coupling_size_MHz": 3.89, "highest_NQR_line_MHz": 1.98}, "K2": {"Vzz_1e21_V_per_m2": -1.43, "asymmetry": 0.3, "Vzz_axis": "towards a neighbouring S", "isotope": "39K", "quadrupole_coupling_size_MHz": 2.09, "highest_NQR_line_MHz": 1.06}, "Np1": {"Vzz_1e21_V_per_m2": null}, "Np2": {"Vzz_1e21_V_per_m2": null}, "Np3": {"Vzz_1e21_V_per_m2": null}, "S1": {"Vzz_1e21_V_per_m2": -2.4, "asymmetry": 0.6, "isotope": "33S", "quadrupole_coupling_size_MHz": 4.03, "highest_NQR_line_MHz": 2.13}, "S2": {"Vzz_1e21_V_per_m2": -2.25, "asymmetry": 0.17, "isotope": "33S", "quadrupole_coupling_size_MHz": 3.78, "highest_NQR_line_MHz": 1.9}, "S3": {"Vzz_1e21_V_per_m2": -2.38, "asymmetry": 0.46, "isotope": "33S", "quadrupole_coupling_size_MHz": 3.99, "highest_NQR_line_MHz": 2.06}, "S4": {"Vzz_1e21_V_per_m2": -1.69, "asymmetry": 0.77, "isotope": "33S", "quadrupole_coupling_size_MHz": 2.83, "highest_NQR_line_MHz": 1.55}, "S5": {"Vzz_1e21_V_per_m2": -2.14, "asymmetry": 0.52, "isotope": "33S", "quadrupole_coupling_size_MHz": 3.6, "highest_NQR_line_MHz": 1.88}, "S6": {"Vzz_1e21_V_per_m2": -2.17, "asymmetry": 0.02, "isotope": "33S", "quadrupole_coupling_size_MHz": 3.65, "highest_NQR_line_MHz": 1.82}, "S7": {"Vzz_1e21_V_per_m2": -2.14, "asymmetry": 0.61, "isotope": "33S", "quadrupole_coupling_size_MHz": 3.59, "highest_NQR_line_MHz": 1.91}, "S8": {"Vzz_1e21_V_per_m2": 1.15, "asymmetry": 0.64, "isotope": "33S", "quadrupole_coupling_size_MHz": 1.92, "highest_NQR_line_MHz": 1.03}}}, "ground_state": {"method": "r²SCAN+rVV10", "program": "dft", "energy_above_hull_meV_per_atom": 114, "magnetic_order": "ferromagnetic", "kind_of_order_is_decided_in_this_method": false}, "notes_on_the_results": {"notes": ["In 10²¹ V/m², Vzz comes out as +27.5 (asymmetry 0.64) at Np1, +23.8 (asymmetry 1.00) at Np2 and +24.7 (asymmetry 0.92) at Np3. That isn't given as a value, since the f shell may be partly filled, and this calculation can't be relied on for which of its orbitals are filled.", "The gradients are those of the magnetic state, whose order, uneven filling of the orbitals or slight distortion can give a site a gradient or an asymmetry that the structure's symmetry forbids. Where it makes a site's atoms differ, the largest is given. Vzz runs from −23.8 to +23.8 at Np2. An NQR line leaves out the hyperfine field of that order, which would split it.", "Where the asymmetry is near 1, Vzz's sign and axis say little.", "The remaining notes are on the crystal's structure and ground state.", "The crystal's relaxation began in space group R3m with 14 atoms in the primitive cell, and didn't keep that symmetry.", "The magnetic order is undecided, since an order that lay near or below parallel spins in rougher runs has no final run on this structure.", "The ground state's band edges weren't searched for again with spin–orbit coupling, so its gap with that may be too wide."]}, "run_times": {"this_property": ["r²SCAN+rVV10 single point with electric field gradients (28 atoms, 48 k-points, spin-polarised): 29 min on 32 vCPUs (Intel Xeon)."]}}